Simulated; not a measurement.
{"formula": "CaBiO3", "space_group": "P2_1/c", "property": "band gap under pressure", "method": {"name": "r²SCAN, from cells of slightly less and more volume with the shape and atoms relaxed, at 0 K", "program": "dft", "known_error": "In our tests of r²SCAN on nine mostly stiff crystals without moments, the gap's dE/d ln V was on average 1.0 eV from the measured one and its dE/dP 7 meV per GPa, though a soft crystal's error per GPa can be many times that."}, "notes": ["The slopes leave out spin–orbit coupling, which can change them.", "The remaining notes are on the crystal's structure and ground state.", "With spin–orbit coupling a gap in r²SCAN is usually too narrow, so it needn't be nearer the real one than the gap without."], "caution": "Some of these results are doubtful; see the notes after them.", "values": {"gap_slope_with_pressure_meV_per_GPa": 1.5, "gap_slope_with_log_volume_eV": -0.18, "least_direct_gap_slope_with_log_volume_eV": -0.69, "hydrostatic_bulk_modulus_GPa": 123}, "structure": {"cell": {"a": 5.744, "b": 6.015, "c": 10.08, "beta": 124.4}, "sites": [["Ca", "4e", 0.2279, 0.0565, 0.7443], ["Bi", "2a", 0, 0, 0], ["Bi", "2d", 0.5, 0, 0.5], ["O", "4e", 0.1396, 0.1805, 0.4396], ["O", "4e", 0.2457, 0.7087, 0.4212], ["O", "4e", 0.397, 0.0693, 0.265]], "relaxed_in": "r²SCAN", "starting_structure": "a calculated one from the Materials Project"}, "ground_state": {"method": "r²SCAN", "program": "dft", "energy_above_hull_meV_per_atom": 20, "band_gap_eV": 1.03, "band_gap_with_spin_orbit_eV": 0.93, "magnetic_order": "none"}, "notes_on_the_results": {"notes": ["With 2% less and more volume (steps of 0.02 in ln V), and the shape and atoms relaxed, the pressure changes by +2.57 and −2.36 GPa, which is a bulk modulus of 123 GPa. Each 1% of volume changes a by 0.36%, b by 0.24% and c by 0.39%, and the angles too.", "The r²SCAN gap changes by +6 meV when squeezed and by −1 meV when stretched, so dE/d ln V is −0.18 eV and dE/dP is 1.5 meV per GPa. The two sides differ, so that slope is rough.", "The least direct gap changes by +14 meV when squeezed and by −13 meV when stretched, so its dE/d ln V is −0.69 eV and its dE/dP is 5.6 meV per GPa.", "A slope of under 1 eV in the volume is within the method's error, so even its sign is unsure.", "The remaining notes are on the crystal's structure and ground state.", "The crystal lies 20 meV per atom above another structure of this formula, one from OQMD in space group R3.", "At its size, the gap in r²SCAN is typically 20 to 40% too narrow, by our tests, and can be under half the real one."]}, "run_times": {"this_property": ["r²SCAN relaxation in a fixed cell, 9 runs (20 atoms, 140 k-points): from 14 s (1 step) to 35 s (6 steps) on 16 vCPUs (AMD EPYC), summing to 3.8 min.", "r²SCAN single point with band energies, 3 runs (20 atoms, 36 k-points, bands at 57 k-points): 7 to 14 s each on 16 vCPUs (AMD EPYC), summing to 31 s.", "Together these used 69 vCPU-minutes."]}}